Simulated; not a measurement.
{"formula": "LaIrPd", "space_group": "Imma", "property": "relaxed structure and formation energy", "method": {"name": "r²SCAN", "program": "dft", "known_error": "On alloys and other crystals with few anions or none in our tests, it missed measured formation enthalpies by 0.05 eV per atom and volumes by 1.5% on average. Its competing phases and elements may have used any of our builds. Put on one zero, their energies agreed within 0.13 meV per atom in nine of ten, but about one magnetic run in fifty ended in another state."}, "notes": ["A learned potential took the relaxation's first steps, and DFT finished it. No distortion of lower symmetry was looked for, except any that an order of spins or orbitals brings, so the crystal may be unstable against one.", "The values with spin–orbit coupling rest on a further run, with no atom moved. All the others leave it out.", "The hull is built from a list of measured and predicted phases of these elements, in the same method. Most of those were relaxed by a learned potential and then loosely by DFT, which in a few left the potential's cell as it was.", "In our tests the cohesive energies of 22 transition metals missed by 0.4 eV per atom on average, and a compound carries its elements' errors in proportion.", "The states at the Fermi level are averaged over about 0.1 eV.", "The formation energy is relative to double hcp La, fcc Ir and fcc Pd (ferromagnetic in r²SCAN, unlike the real metal; the moments lower that metal by about 10 meV per Pd atom).", "Our list of phases has no other structure of this formula, so none was compared."], "structure": {"cell": {"a": 5.427, "b": 5.477, "c": 7.803}, "sites": [["La", "4e", 0, 0.25, 0.6281], ["Ir", "4a", 0, 0, 0], ["Pd", "4c", 0.25, 0.25, 0.25]], "relaxed_in": "r²SCAN", "before_relaxation": {"source": "a calculated one from the Alexandria database", "space_group": "Imma", "cell": {"a": 5.462, "b": 5.51, "c": 7.834}, "sites": [["La", "4e", 0, 0.25, 0.6284], ["Ir", "4a", 0, 0, 0], ["Pd", "4c", 0.25, 0.25, 0.25]]}}, "values": {"formation_energy_eV_per_atom": -0.756, "energy_above_hull_meV_per_atom": 64, "cohesive_energy_eV_per_atom": 5.81, "band_gap_eV": 0.0, "states_at_fermi_level_per_eV_per_atom": 0.59, "unenhanced_sommerfeld_coefficient_mJ_per_K2_per_mol_of_atoms": 1.4, "density_g_per_cm3": 12.53, "volume_Å3_per_atom": 19.33, "magnetic_order": "none", "formation_energy_with_spin_orbit_eV_per_atom": -0.753, "band_gap_with_spin_orbit_eV": 0.0, "states_at_fermi_level_with_spin_orbit_per_eV_per_atom": 0.59, "dimensions_of_bonding": 3, "is_polar": false, "nearest_neighbours_Å": {"Pd–Pd": 2.71, "Ir–Ir": 2.74, "La–Ir": 3.2}, "neighbours": {"La": "6 Ir (4 at 3.20 and 2 at 3.21 Å), 6 Pd (4 at 3.20 and 2 at 3.25 Å) and 4 La (2 at 3.31 and 2 at 3.39 Å)", "Ir": "2 Ir at 2.74 Å, 4 Pd at 2.74 Å and 6 La (4 at 3.20 and 2 at 3.21 Å) [icosahedron]", "Pd": "2 Pd at 2.71 Å, 4 Ir at 2.74 Å and 6 La (4 at 3.20 and 2 at 3.25 Å) [icosahedron]"}, "lowest_mixture_of_other_formulas": [{"formula": "LaIr2", "space_group": "Fd-3m", "share_of_atoms": 0.5, "formation_energy_eV_per_atom": -0.781, "structure_is_from": "the Materials Project"}, {"formula": "La3Pd5", "space_group": "Fdd2", "share_of_atoms": 0.333, "formation_energy_eV_per_atom": -0.879, "structure_is_by_analogy": true}, {"formula": "LaPd3", "space_group": "Pm-3m", "share_of_atoms": 0.167, "formation_energy_eV_per_atom": -0.82, "structure_is_from": "the Materials Project"}], "energy_above_that_mixture_meV_per_atom": 64}, "notes_on_the_results": {"notes": ["No lower state came from starting with parallel or opposed spins."]}, "run_times": {"relaxation_and_ground_state": ["The learned potential PET-MAD, first guess at the structure, which DFT may not use (6 atoms): 11 s on 4 vCPUs (AMD EPYC).", "r²SCAN single point, 11 runs: from 9 s (6 atoms, 300 k-points, light settings) to 29 s (12 atoms, 150 k-points, spin-polarised, light settings) on 4 vCPUs (AMD EPYC), summing to 2.8 min.", "r²SCAN single point, 2 runs (12 atoms, spin-polarised, light settings): 12 s (160 k-points) and 26 s (192 k-points) on 16 vCPUs (AMD EPYC).", "r²SCAN relaxation (6 atoms, 7×7×7 k-mesh, 6 steps): 17 s on 4 vCPUs (AMD EPYC).", "r²SCAN single point with band energies (6 atoms, 384 k-points, bands at 280 k-points): 11 s on 16 vCPUs (AMD EPYC).", "r²SCAN single point with density of states (6 atoms, 6×6×6 k-mesh, 12×12×12 k-mesh for the density of states): 13 s on 4 vCPUs (AMD EPYC).", "r²SCAN+SOC single point with density of states (6 atoms, 6×6×6 k-mesh, 12×12×12 k-mesh for the density of states): 25 s on 16 vCPUs (AMD EPYC).", "Together these used 34 vCPU-minutes."]}}